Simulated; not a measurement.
{"formula": "C8H11FeO5", "space_group": "P2_1/m", "property": "orbital make-up of the electronic states", "method": {"name": "r²SCAN+rVV10, with Löwdin's projections of the states", "program": "our DFT code", "known_error": "In our tests on 61 crystals, our DFT code and VASP agreed within 0.05 eV on a centre and 1 point on a share nine times in ten, but another choice of orbitals often changes a share by 10 to 60% of itself, and typically moves a centre by 0.1 eV, or by 0.3 for an early metal's d and 0.7 for a metal's p."}, "notes": ["Our DFT code projects the states on free atoms' orbitals, made orthogonal by Löwdin's method, and our own script averages over energy, so counts and shares are approximate.", "A shell's centre is the mean energy of the middle 80% of its filled states, over all its element's atoms, and its marks are the means around their 10% and 90% points. Its count includes its share of the bonds, so a formally empty shell has one too.", "What a shell has below the lowest energy that is counted, as in the 2s bands of N, O and F, is left out, so its count can be short.", "Energies are from the valence-band top, and states are counted down to −12 eV. A shell may have gaps between its marks, so its centre is a mean and needn't be a level. Weight in a distant band can pull a mark far out, and the centre too.", "The shares of the highest filled and the lowest empty state are means over any states that are degenerate with them. Those within 0.3 eV can differ, since a flatter band nearby can outweigh that state.", "The rest of the states lies in shells that aren't named, such as most elements' outer s, or in no orbital, as between the atoms. Most metals' empty p shells aren't projected on, so their neighbours' counts and shares take in part of that weight.", "The remaining notes are on the crystal's structure and ground state.", "Without a U, the gap in r²SCAN+rVV10 of a compound with moments on an open d shell can be several times too narrow.", "r²SCAN+rVV10 can choose the wrong magnetic order, or give one to a crystal that really has none."], "values": {"filled_shells": {"Fe 3d": {"electrons_per_atom": 5.7, "centre_eV": -4.33, "lower_mark_eV": -7.0, "upper_mark_eV": -1.2}, "H 1s": {"electrons_per_atom": 0.7, "centre_eV": -4.76, "lower_mark_eV": -9.6, "upper_mark_eV": -1.9}, "C 2p": {"electrons_per_atom": 2.7, "centre_eV": -4.7, "lower_mark_eV": -8.9, "upper_mark_eV": -1.8}, "O 2p": {"electrons_per_atom": 4.8, "centre_eV": -3.88, "lower_mark_eV": -7.8, "upper_mark_eV": -1.1}}, "shares_within_0.3_eV_of_the_valence_band_top_percent": {"O 2p": 60, "Fe 3d": 27, "C 2p": 8, "H 1s": 1, "the rest": 4}, "shares_within_0.3_eV_of_the_conduction_band_bottom_percent": {"Fe 3d": 89, "O 2p": 7, "C 2p": 2, "H 1s": 1, "the rest": 1}, "shares_of_the_highest_filled_state_percent": {"O 2p": 63, "Fe 3d": 25, "C 2p": 7, "H 1s": 1, "the rest": 4}, "shares_of_the_lowest_empty_state_percent": {"Fe 3d": 87, "O 2p": 7, "C 2p": 5, "H 1s": 1, "the rest": 1}}, "structure": {"cell": {"a": 7.713, "b": 6.885, "c": 8.499, "beta": 107.2}, "sites": [["Fe", "2a", 0, 0, 0], ["H", "2e", 0.1698, 0.25, 0.1923], ["H", "2e", 0.4381, 0.25, 0.0583], ["H", "2e", 0.5813, 0.25, 0.5515], ["H", "4f", 0.1499, 0.5622, 0.6033], ["H", "4f", 0.2853, 0.0625, 0.503], ["H", "4f", 0.4283, 0.0619, 0.8083], ["H", "4f", 0.4345, 0.0585, 0.2928], ["C", "2e", 0.5629, 0.25, 0.1626], ["C", "2e", 0.713, 0.25, 0.5246], ["C", "2e", 0.7165, 0.25, 0.0845], ["C", "2e", 0.8484, 0.25, 0.6953], ["C", "4f", 0.28, 0.5672, 0.5755], ["C", "4f", 0.436, 0.5665, 0.7355], ["O", "2e", 0.1169, 0.25, 0.0742], ["O", "4f", 0.1024, 0.5877, 0.2371], ["O", "4f", 0.227, 0.5873, 0.9485]], "relaxed_in": "r²SCAN+rVV10", "starting_structure": "a measured one from the Crystallography Open Database"}, "ground_state": {"method": "r²SCAN+rVV10", "program": "our DFT code", "energy_above_hull_meV_per_atom": 104, "magnetic_order": "antiferromagnetic"}, "run_times": {"this_property": ["Our DFT code, r²SCAN+rVV10 single point with density of states (50 atoms, 48 k-points, 448-point k-mesh for the density of states, spin-polarised): 3.7 min on 16 vCPUs (AMD EPYC)."]}}